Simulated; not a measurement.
{"material": "amorphous Zr₅₅Si₃₆Ta₉ oxide", "nominal_atomic_percent": {"O": 67.16, "Si": 11.82, "Ta": 2.96, "Zr": 18.06}, "how_its_cells_were_made": "The learned potential PET-MAD-S 1.6 cooled 6 melts of about 99 atoms (starting temperature 3700 to 4200 K) at 81 to 92 K/ps, with its pressure corrected to DFT's, to 45% of their starting temperature, and then to 300 K in a few ps. VASP, in r²SCAN+rVV10 without spin, then relaxed each glass's atoms and volume at 0 K. Springs kept the hot anions from pairing. So fast a quench leaves more disorder than a real glass has, and the composition may really crystallise or unmix.", "cell": "Number 6 of 6. One cell's values scatter about the glass's.", "atoms_in_the_cell": {"O": 70, "Si": 12, "Ta": 4, "Zr": 18}, "structure": {"method": "A learned potential's quench, last relaxed in r²SCAN+rVV10 by our DFT code.", "cubic_cell_side_angstrom": 11.163, "positions_angstrom": {"O": [[6.55, 10.99, 7.59], [5.44, 5.58, 10.59], [3.83, 10.81, 3.74], [0.39, 5.14, 7.19], [10.47, 7.53, 8.64], [7.58, 4.08, 3.4], [6.61, 8.29, 7.6], [9.75, 1.46, 3.74], [3.86, 7.46, 8.95], [0.22, 6.01, 11.14], [5.1, 2.21, 7.74], [8.67, 5.84, 7.41], [2.47, 9.47, 10.02], [4.35, 8.42, 0.34], [1.99, 2.68, 8.33], [0.61, 2.98, 3.33], [10.44, 3.32, 1.27], [5.64, 10.2, 1.85], [4.43, 6.37, 4.83], [2.96, 6.22, 11.15], [7.42, 9.99, 0.23], [6.04, 1.21, 10.72], [3.16, 0.41, 7.18], [2.76, 2.18, 1.9], [9.69, 9.99, 4.43], [0.92, 7.45, 1.77], [1.79, 5.11, 9.08], [1.31, 2.98, 10.84], [3.4, 4.59, 7.34], [9.21, 8.42, 0.81], [4.98, 9.73, 9.22], [8.8, 5.5, 0.99], [5.68, 1.66, 2.39], [10.33, 5.45, 3.27], [6.63, 5.79, 5.72], [8.88, 7.87, 3.19], [2.27, 1.23, 4.89], [5.95, 8.32, 3.58], [7.95, 10.82, 2.76], [1.8, 6.12, 4.53], [9.36, 4.71, 9.73], [8.21, 1.85, 1.19], [7.94, 8.25, 5.56], [7.54, 2.73, 7.97], [9.89, 1.45, 9.87], [0.49, 11.0, 11.03], [3.03, 8.57, 4.44], [1.1, 9.84, 6.15], [8.04, 7.79, 9.75], [1.83, 4.99, 1.83], [6.72, 7.15, 1.05], [10.33, 7.41, 5.38], [5.08, 1.12, 5.45], [4.18, 3.28, 4.61], [2.64, 10.46, 1.28], [6.73, 3.28, 5.71], [2.8, 0.91, 10.26], [9.7, 9.58, 7.05], [0.32, 10.93, 8.47], [1.6, 3.39, 6.11], [9.47, 10.01, 9.79], [4.73, 9.34, 6.44], [10.12, 3.75, 5.18], [7.83, 0.64, 5.26], [3.44, 7.2, 2.52], [3.89, 3.34, 10.01], [10.66, 0.77, 6.28], [5.96, 4.89, 8.33], [7.26, 3.74, 10.64], [5.12, 4.95, 2.39]], "Si": [[8.54, 9.07, 10.66], [10.61, 0.01, 9.79], [1.59, 6.3, 0.85], [11.03, 10.51, 6.96], [9.28, 8.42, 4.66], [5.68, 9.64, 7.78], [2.5, 2.44, 9.88], [3.08, 6.99, 4.13], [3.92, 8.74, 9.96], [8.82, 0.17, 4.06], [1.79, 4.25, 7.58], [2.1, 10.76, 10.95]], "Ta": [[6.73, 0.66, 1.23], [7.31, 4.54, 7.12], [1.27, 3.25, 1.6], [6.59, 1.42, 6.49]], "Zr": [[7.27, 8.84, 2.09], [10.12, 6.82, 1.75], [4.79, 6.4, 1.14], [7.54, 5.82, 10.7], [3.87, 9.36, 2.36], [0.32, 2.11, 5.13], [0.0, 5.59, 5.15], [8.77, 7.95, 7.63], [9.39, 3.53, 3.17], [5.86, 2.77, 9.53], [3.86, 5.51, 9.2], [2.93, 10.39, 5.63], [5.89, 7.77, 5.49], [10.93, 5.77, 9.12], [3.44, 2.24, 6.52], [3.95, 1.63, 3.42], [5.74, 4.55, 4.22], [9.19, 2.97, 10.89]]}}, "density": {"method": "The volume that VASP's r²SCAN+rVV10 gave after the learned potential's quench.", "known_error": "It was 4% from the measured density (root mean square) in 45 oxide glasses and dense films.", "g_per_cm3": 4.56}, "thermal_conductivity": {"method": "Calculated by the harmonic theory of Allen and Feldman, in r²SCAN+rVV10 without spin, by our plane-wave PAW DFT code. That relaxed the cell's atoms again at its volume, to 0.003 eV/Å, and found its force constants by perturbation theory, at 500 eV and Γ. They were interpolated to 4×4×4 wavevectors, with the long-ranged forces of the Born charges. A mode's diffusivity sums its couplings to the others by the heat flux, and we gave that sum's delta function a Gaussian's standard deviation of 1.2 meV, which is four spacings of the lower half of the modes. The modes have Bose–Einstein statistics, and the structure is frozen at every temperature. Anharmonicity, the long free paths of sound waves, any electrons' heat and a film's interfaces are left out.", "known_error": "It usually reads low, and it failed its check on films. For about 55 bulk oxide glasses at room temperature, it gave a median 0.8 of the measured value, and 0.65 to 1.1 for eight in ten. About a quarter of those were measured as diffusivities, which we multiplied by our own heat capacities. For 19 oxide and nitride films the median was 0.8 too, but that range was 0.5 to 1.6, and it predicted the changes between one laboratory's films no better than assuming none. In–Zn and In–Ga–Zn oxides read 0.45 to 0.75, and no oxide of Hf or Zr could be checked. Other temperatures are nearly unchecked, and the cold values can be much lower still, as Si₃N₄'s was at 100 K.", "at_300_k_w_per_m_k": 0.81, "along_x_y_and_z_at_300_k_w_per_m_k": [0.798, 0.803, 0.831], "by_temperature_w_per_m_k": {"100 K": 0.417, "150 K": 0.569, "200 K": 0.676, "250 K": 0.753, "300 K": 0.81, "400 K": 0.886, "500 K": 0.931, "600 K": 0.96}}, "dielectric_response": {"method": "Perturbation theory in r²SCAN+rVV10 by our DFT code, on a shifted 2×2×2 mesh, with the ions' part from the harmonic modes at Γ. One soft mode can dominate that part in a cell.", "known_error": "These weren't themselves checked against measurements. In 356 oxide cells both constants were a median 2% above those of a method in VASP, whose static constant erred by about 25% against measured oxides. That one was 1.6 to 1.8 times too high for five of nine films with much La or Zr, and only 0.4 to 0.6 of the four highest measured constants, those of Nb₂O₅, SrTa₂O₆, LaLuO₃ and a bismuth borate.", "electronic_dielectric_constant": 3.61, "static_dielectric_constant": 13.2, "mean_born_charges_e": {"O": -2.22, "Si": 3.7, "Ta": 5.56, "Zr": 4.93}}, "run_times": ["r²SCAN+rVV10 relaxation, perturbation theory with a field and Allen–Feldman sums in our DFT code (104 atoms): 559 s on 16 vCPUs (AMD EPYC)."]}